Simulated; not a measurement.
{"film": "amorphous In–Ga–Zn oxide (In:Ga:Zn = 5:1:6)", "defect": "one added H", "series": "Added H atoms in amorphous In–Ga–Zn oxide (In:Ga:Zn = 5:1:6), from site to site", "method": "Plane-wave PAW DFT in our DFT code, at the one k-point (¼, ¼, ¼) and at the film's own fixed lattice. r²SCAN found the structures, with the middle of a smooth cutoff at 330 eV in the searches and then at 540 eV. HSE06, DD-PBE0 and HISS are single points at those structures, at 510 eV. DD-PBE0 has 1/ε∞ = 0.256 of exact exchange, by the film's calculated ε∞, and HISS is a double range-separated hybrid. An even number of electrons was relaxed without spin, and then tested for a lower magnetic state in r²SCAN, but in the hybrids only at saddles with a narrow gap. \"HSE06, relaxed\" is no single point, but has each structure converged again in HSE06. At each charge DFT relaxed starting structures about the site, and for a full shell that stayed there a learned potential proposed more. The lowest form at the site was taken, which needn't be the lowest in the cell. Where hops were searched, it then settled, step by step, into any lower minimum that it reaches with its electrons kept, either over less than 0.2 eV or, if that minimum is no hop away, by a way no higher than its lowest hop. Values are for the settled form unless they say otherwise. H was searched throughout one sphere, of radius 3.5 Å about an O, so its forms lie at different places. At +1 it's a hydroxyl. At −1 it was searched as H⁻ on metal, and separately as a hydroxyl beside two electrons that metals trap within 4.2 Å of the H, and a level takes the lower of those in each method unless it says otherwise. That second search mostly began by drawing two metals together as the O between them made way. It had no learned potential, hops or settling, so how fast its form arises is unknown, and charge 0 wasn't started from it. A hop moves an O or H by over 1.5 Å to another site, or changes what an H is bonded to. It keeps any trapped electrons at every minimum and saddle on its way, and in r²SCAN has a barrier back of at least 0.15 eV. Its barrier is r²SCAN's highest saddle over the start, with no zero-point energy or correction for images. Where it has several, those within 0.1 eV of that one were tested too, and some lower ones, as where its prefactor is large. Its rate adds the waiting time over any of them that lengthens the wait by a quarter or more in some method. An untested one may still be the slowest. A rate is along that one way, and counts no time in any minimum but the start. A hop's end may fall further. A single hop may be undone, so these aren't the activation energies of diffusion. Climbing-image nudged elastic bands (NEBs) ran towards the likeliest neighbouring minima. A saddle was sought at each hump, and any that converged was relaxed down both sides, until saddles, or NEBs with no hump, joined the two ends, or a few rounds had run. The lowest hops found are given, with each sort of end in turn. Rates are from harmonic transition-state theory with quantum modes and no thermal expansion, times Skodje and Truhlar's tunnelling factor for a parabolic barrier. A prefactor is one saddle's rate divided by exp(−barrier/kT), so it includes the zero-point energy, which the barrier leaves out. Every method's rate has r²SCAN's prefactor, in which any other mode within 15 cm⁻¹ of zero counts as 15. The modes are the whole cell's, at the lower cutoff. Structures and charges are r²SCAN's. In, Ga and Zn count as bonded to O within 2.65, 2.35 and 2.5 Å, and to H within 2.45, 2.2 and 2.25. A bond to O is broken or made if it passes that by 0.15 Å on both sides. Coordinates are in Å from the O, the vacant site, the H or the middle of two H.", "film's_making": "The film is modelled by 7 cubic, periodic and stoichiometric cells of 162 atoms, with no surface and no hydrogen of their own. A learned potential cooled each from a melt, at 10 K/ps from 1,900 to 700 K, at no pressure. 1 more of this film's cells was dropped for beginning to crystallise. r²SCAN relaxed the cells to zero pressure, though a cube keeps a shear stress of about 1 GPa, and aged them: it put a vacancy (neutral, and +2) or a proton at each O, or a hydride beside each metal atom, relaxed, undid that and relaxed again, and kept any form that was over 0.04 eV lower with no O–O or metal–metal bond. A wider search can still find lower ones. A sputtered or ALD film isn't made so, and its structure may differ.", "known_errors": "At 34 sites r²SCAN's search was repeated with twice the effort and another seed. Of their 50 lowest barriers, 37 stayed within 0.05 eV. The rest moved by a median of 24%, and three several-fold, mostly as the defect began in another form. At the full cutoff and with opposite finite differences, 12 hops' r²SCAN prefactors moved by 0.08 of a decade (root mean square; 20%), but the harmonic approximation itself wasn't tested. Converged again in cells eight times as large, in r²SCAN at the lower cutoff, 61 barriers moved by 0.10 eV (root mean square; 12% of their mean), and most where the defect rearranges the film widely. Nine more had saddles whose filled level lay over r²SCAN's conduction edge or within 0.3 eV of it, and at least four of those ionised. Even with their electrons kept at the defect, the nine fell by 25% on average (17% in HSE06 at those structures), and two by over 75%. At the same structures, 31 r²SCAN barriers differed in VASP by 0.05 eV (root mean square; 6%). Against the RPA at the same structures, 36 barriers of defects with H were on average 12% lower in r²SCAN, and 7 to 8% in HSE06 and DD-PBE0, while HISS's scattered by 12%. For 24 of bare vacancies, the root mean square difference was 5% in HSE06 and DD-PBE0, 10% in r²SCAN and 14% in HISS. ", "lab_check": "We found no measurement of single hops in a film, or of H⁻'s, so only H⁺'s long-range diffusion was tested. For H⁺ in crystalline In₂O₃, HSE06's diffusivity at 450 °C was 6 times the measured one, within our bar of 30 times, but its activation energy was 44% (0.21 eV) too high, which misses our bar of 25%. In amorphous InGaZnO₄, HSE06's diffusivity (a geometric mean of eight cells) was off from four measured ones by a factor of 12 (from the logarithms' root mean square), within the bar of 30, being about 12 times too low at 100 °C and 19 times too high at 400. Its activation energy was 54% (0.44 eV) over the slope through those four, which misses the bar of 25%, and the other methods' were 46 to 68% over. The search was widened after the first comparison, in which HSE06 had a factor of 14 and 61%. The four are from one study, by way of a later paper's figure, of films rich in H whose ratio we took to be 1:1:1, and don't lie on one line: deuterium's slope up to 200 °C is 0.89 eV, and H's from 300 °C is 1.29. In crystalline ZnO, where we set no bar as measured slopes disagree, HSE06's diffusivity at 300 °C was about 85 times two measured ones, which traps may lower. Models of films' anneals and transistors' drift that were built on like calculations have missed their tests against measurements.", "cell": {"atoms": "In30 Ga6 Zn36 O90", "side_Å": 12.78, "film's_density_g/cm³": 6.14}, "site": "cell 5, site 76, an O that was chosen at random, apart from its cell's others", "charges": [{"charge": "+1", "start": {"hydrogen_is": "a hydroxyl", "hydrogen": [{"nearest_O_Å": 0.97, "next_O_Å": 2.19, "between_those_O_Å": 3.0, "nearest_O's_metals": "Zn at 2.04 Å (4 O), Zn at 2.22 Å (5 O), In at 2.52 Å (6 O)", "Bader_charge_e": 0.56}]}, "search": "20 relaxations at neighbouring places, 25 NEBs and 28 saddles", "hops": [{"hop": "the proton moves to another O", "saddles_on_the_way": 3, "H_moves_Å": [1.87], "film's_change": {"furthest_move": "Zn by 1.67 Å", "move_over_0.5_Å": "1 Zn, 2 In and 1 O", "bonds_broken": "2 In–O and 2 Zn–O", "bonds_made": "3 In–O and 3 Zn–O"}, "saddle": {"its_unstable_mode_moves_most": "H", "hydrogen": [{"nearest_O_Å": 1.22, "next_O_Å": 1.25, "between_those_O_Å": 2.41, "nearest_O's_metals": "Zn at 2.15 Å (5 O), In at 2.17 Å (5 O), In at 2.21 Å (5 O)", "Bader_charge_e": 0.61}], "atoms_within_3.5_Å_of_the_moving_H_xyz": "H 0.00 0.00 0.00; O 0.21 -0.71 0.97; O 0.30 0.69 -1.00; Zn 2.01 0.16 0.18; Zn -0.63 -0.27 -2.42; In -1.01 0.13 2.56; O -2.69 -0.14 1.27; Zn 0.90 2.51 -1.41; O -0.19 2.03 2.31; O 2.68 -1.30 -1.08; O -2.19 -1.45 -1.80; Zn -2.84 -1.62 0.04; In -0.19 -2.71 1.83; In 1.27 -2.86 -1.27; Zn -0.98 3.11 0.93; O -2.15 2.60 -0.62; O 2.89 1.92 0.23; O 0.62 -1.63 -3.03", "imaginary_wavenumber_cm⁻¹": 1088}, "end": {"hydrogen_is": "a hydroxyl", "hydrogen": [{"nearest_O_Å": 0.975, "next_O_Å": 2.15, "between_those_O_Å": 2.78, "nearest_O's_metals": "Zn at 2.21 Å (5 O), In at 2.23 Å (5 O), In at 2.24 Å (5 O)", "Bader_charge_e": 0.59}]}, "end_over_the_start_eV": {"r²SCAN": 0.45, "HSE06": 0.5, "DD-PBE0": 0.5, "HISS": 0.58, "HSE06, relaxed": 0.49}, "barrier_eV": {"r²SCAN": 0.73, "HSE06": 0.79, "DD-PBE0": 0.8, "HISS": 0.92, "HSE06, relaxed": 0.79}, "barrier's_range_across_methods": {"eV": 0.18, "percent_of_their_mean": 23}, "zero-point_change_eV": -0.15, "rates": {"100 °C": {"prefactor_THz": 1400.0, "log10_of_the_rate_per_second": {"r²SCAN": 5.2, "HSE06": 4.5, "DD-PBE0": 4.3, "HISS": 2.8, "HSE06, relaxed": 4.5}, "range_in_decades": 2.5, "H's_rate_over_D's": 5.6}, "250 °C": {"prefactor_THz": 290.0, "log10_of_the_rate_per_second": {"r²SCAN": 7.4, "HSE06": 6.9, "DD-PBE0": 6.7, "HISS": 5.6, "HSE06, relaxed": 6.9}, "range_in_decades": 1.8, "H's_rate_over_D's": 3.4}, "400 °C": {"prefactor_THz": 140.0, "log10_of_the_rate_per_second": {"r²SCAN": 8.6, "HSE06": 8.2, "DD-PBE0": 8.1, "HISS": 7.3, "HSE06, relaxed": 8.2}, "range_in_decades": 1.4, "H's_rate_over_D's": 2.6}}}, {"hop": "the proton moves to another O", "saddles_on_the_way": 2, "H_moves_Å": [3.59], "film's_change": {"furthest_move": "Zn by 0.76 Å", "move_over_0.5_Å": "1 Zn", "bonds_broken": "1 Zn–O", "bonds_made": "1 Zn–O"}, "saddle": {"its_unstable_mode_moves_most": "H", "hydrogen": [{"nearest_O_Å": 1.165, "next_O_Å": 1.3, "between_those_O_Å": 2.4, "nearest_O's_metals": "Zn at 2.09 Å (5 O), In at 2.18 Å (5 O), In at 2.24 Å (6 O)", "Bader_charge_e": 0.58}], "atoms_within_3.5_Å_of_the_moving_H_xyz": "H 0.00 0.00 0.00; O 0.45 -1.07 -0.08; O -0.99 0.84 0.01; Zn 0.62 -0.32 -2.02; Zn -0.40 0.83 1.95; In -1.78 -1.35 -0.02; O -1.74 -0.87 2.10; O 1.04 2.19 1.54; O -1.53 -1.12 -2.18; Zn -0.87 2.77 -0.37; O 2.01 1.22 -1.92; O 1.15 -0.08 3.03; In 2.13 -2.46 -0.19; O -0.31 1.01 -3.20; In 2.22 2.62 -0.29", "imaginary_wavenumber_cm⁻¹": 974}, "end": {"hydrogen_is": "a hydroxyl", "hydrogen": [{"nearest_O_Å": 0.966, "next_O_Å": 2.38, "between_those_O_Å": 3.22, "nearest_O's_metals": "Zn at 2.12 Å (5 O), In at 2.21 Å (5 O), In at 2.37 Å (6 O)", "Bader_charge_e": 0.55}]}, "end_over_the_start_eV": {"r²SCAN": 0.6, "HSE06": 0.68, "DD-PBE0": 0.68, "HISS": 0.76, "HSE06, relaxed": 0.68}, "barrier_eV": {"r²SCAN": 1.0, "HSE06": 1.06, "DD-PBE0": 1.07, "HISS": 1.18, "HSE06, relaxed": 1.06}, "barrier's_range_across_methods": {"eV": 0.18, "percent_of_their_mean": 17}, "zero-point_change_eV": -0.12, "rates": {"100 °C": {"prefactor_THz": 280.0, "log10_of_the_rate_per_second": {"r²SCAN": 0.9, "HSE06": 0.1, "DD-PBE0": 0.0, "HISS": -1.5, "HSE06, relaxed": 0.1}, "range_in_decades": 2.4, "H's_rate_over_D's": 5.1}, "250 °C": {"prefactor_THz": 75.0, "log10_of_the_rate_per_second": {"r²SCAN": 4.2, "HSE06": 3.7, "DD-PBE0": 3.5, "HISS": 2.5, "HSE06, relaxed": 3.7}, "range_in_decades": 1.7, "H's_rate_over_D's": 3.2}, "400 °C": {"prefactor_THz": 38.0, "log10_of_the_rate_per_second": {"r²SCAN": 6.1, "HSE06": 5.6, "DD-PBE0": 5.6, "HISS": 4.8, "HSE06, relaxed": 5.7}, "range_in_decades": 1.3, "H's_rate_over_D's": 2.5}}}, {"hop": "the proton moves to another O", "saddles_on_the_way": 2, "H_moves_Å": [2.9], "film's_change": {"furthest_move": "O by 0.87 Å", "move_over_0.5_Å": "1 O", "bonds_broken": "1 Zn–O", "bonds_made": "1 Zn–O"}, "saddle": {"its_unstable_mode_moves_most": "H", "hydrogen": [{"nearest_O_Å": 1.211, "next_O_Å": 1.22, "between_those_O_Å": 2.43, "nearest_O's_metals": "Zn at 1.95 Å (4 O), Zn at 2.01 Å (4 O), Zn at 2.24 Å (6 O)", "Bader_charge_e": 0.58}], "atoms_within_3.5_Å_of_the_moving_H_xyz": "H 0.00 0.00 0.00; O -0.82 -0.54 -0.71; O 0.83 0.49 0.74; Zn -0.45 -1.71 0.88; Zn -1.19 1.32 -1.17; In 2.03 0.96 -1.06; Zn 0.09 2.11 1.66; O -1.52 2.19 0.56; Zn 0.22 -1.81 -2.25; O 0.43 1.87 -2.20; O 0.06 -3.04 -0.57; O 0.93 -1.87 2.29; In 2.55 -0.65 1.72; O 1.74 -0.45 -2.62; O 3.43 -0.41 -0.18; O -2.20 0.16 2.66", "imaginary_wavenumber_cm⁻¹": 782}, "end": {"hydrogen_is": "a hydroxyl", "hydrogen": [{"nearest_O_Å": 0.988, "next_O_Å": 1.78, "between_those_O_Å": 2.74, "nearest_O's_metals": "Zn at 2.02 Å (4 O), In at 2.26 Å (6 O), In at 2.37 Å (5 O)", "Bader_charge_e": 0.56}]}, "end_over_the_start_eV": {"r²SCAN": 1.01, "HSE06": 0.99, "DD-PBE0": 0.99, "HISS": 0.95, "HSE06, relaxed": 0.99}, "barrier_eV": {"r²SCAN": 1.18, "HSE06": 1.16, "DD-PBE0": 1.16, "HISS": 1.17, "HSE06, relaxed": 1.15}, "barrier's_range_across_methods": {"eV": 0.02, "percent_of_their_mean": 2}, "zero-point_change_eV": -0.09, "rates": {"100 °C": {"prefactor_THz": 52.0, "log10_of_the_rate_per_second": {"r²SCAN": -2.2, "HSE06": -1.9, "DD-PBE0": -2.0, "HISS": -2.0, "HSE06, relaxed": -1.9}, "range_in_decades": 0.3, "H's_rate_over_D's": 4.3}, "250 °C": {"prefactor_THz": 19.0, "log10_of_the_rate_per_second": {"r²SCAN": 1.9, "HSE06": 2.1, "DD-PBE0": 2.1, "HISS": 2.0, "HSE06, relaxed": 2.1}, "range_in_decades": 0.2, "H's_rate_over_D's": 2.9}, "400 °C": {"prefactor_THz": 11.0, "log10_of_the_rate_per_second": {"r²SCAN": 4.2, "HSE06": 4.4, "DD-PBE0": 4.3, "HISS": 4.3, "HSE06, relaxed": 4.4}, "range_in_decades": 0.2, "H's_rate_over_D's": 2.4}}}]}, {"charge": "−1", "start": {"hydrogen_is": "H on metal", "hydrogen": [{"nearest_O_Å": 2.623, "its_metals": "Zn at 1.71 Å (4 O), In at 1.87 Å (5 O), Zn at 2.17 Å (3 O)", "Bader_charge_e": -0.46}]}, "search": "62 relaxations at neighbouring places, 17 NEBs and 30 saddles", "ionising": "It can give electrons to the conduction band, as it becomes a hydroxyl. In r²SCAN the lowest such way found has its top 1.61 eV over the start. That is only an upper bound, and has no rate, since the band lies well over its true edge at this k-point.", "hops": [{"hop": "from H on metal to a hydroxyl", "saddles_on_the_way": 4, "H_moves_Å": [2.22], "film's_change": {"furthest_move": "O by 1.24 Å", "move_over_0.5_Å": "4 O and 1 Zn", "bonds_broken": "2 Ga–O and 4 Zn–O", "bonds_made": "2 In–O and 3 Zn–O"}, "saddle": {"its_unstable_mode_moves_most": "H", "hydrogen": [{"nearest_O_Å": 1.441, "next_O_Å": 2.65, "between_those_O_Å": 3.08, "nearest_O's_metals": "Zn at 1.89 Å (4 O), Zn at 2.01 Å (5 O), In at 2.14 Å (5 O)", "its_metals": "Zn at 1.67 Å (3 O), In at 2.24 Å (5 O)", "Bader_charge_e": -0.06}], "atoms_within_3.5_Å_of_the_moving_H_xyz": "H 0.00 0.00 0.00; O -1.38 -0.04 0.40; Zn 1.17 -0.75 0.93; In 1.32 1.42 -1.12; Zn -2.10 0.30 -1.32; Zn -1.37 1.78 1.26; O -0.57 1.13 -2.33; O 0.06 2.65 0.20; O -0.11 -2.18 1.77; In -2.13 -1.15 2.08; O 2.09 -2.41 0.01; O 2.29 0.08 2.26; O 2.48 -0.06 -2.19", "imaginary_wavenumber_cm⁻¹": 1182}, "end": {"hydrogen_is": "a hydroxyl", "hydrogen": [{"nearest_O_Å": 0.987, "next_O_Å": 2.45, "between_those_O_Å": 2.83, "nearest_O's_metals": "Zn at 1.93 Å (4 O), Zn at 2.08 Å (5 O), In at 2.20 Å (5 O)", "Bader_charge_e": 0.49}], "trapped_electrons": {"of_the_highest_filled_level": "Zn with 3 O has 17% (and gains 0.53 e), In with 5 O has 12% (and gains 0.33 e)", "closest_of_those_metals": "Zn–In at 2.83 Å, against 3.59 in the perfect film"}}, "end_over_the_start_eV": {"r²SCAN": 0.55, "HSE06": 0.58, "DD-PBE0": 0.6, "HISS": 0.76, "HSE06, relaxed": 0.56}, "barrier_eV": {"r²SCAN": 1.15, "HSE06": 1.29, "DD-PBE0": 1.3, "HISS": 1.49, "HSE06, relaxed": 1.29}, "barrier's_range_across_methods": {"eV": 0.33, "percent_of_their_mean": 26}, "zero-point_change_eV": -0.09, "rates": {"100 °C": {"prefactor_THz": 2200.0, "log10_of_the_rate_per_second": {"HSE06": -2.1, "DD-PBE0": -2.3, "HISS": -4.7, "HSE06, relaxed": -2.0}, "range_in_decades": 2.7, "H's_rate_over_D's": 3.2}, "250 °C": {"prefactor_THz": 880.0, "log10_of_the_rate_per_second": {"HSE06": 2.5, "DD-PBE0": 2.4, "HISS": 0.6, "HSE06, relaxed": 2.6}, "range_in_decades": 1.9, "H's_rate_over_D's": 2.0}, "400 °C": {"prefactor_THz": 620.0, "log10_of_the_rate_per_second": {"HSE06": 5.1, "DD-PBE0": 5.0, "HISS": 3.7, "HSE06, relaxed": 5.2}, "range_in_decades": 1.5, "H's_rate_over_D's": 1.7}}, "notes": ["At the saddle, in r²SCAN, the highest filled level lies over the conduction edge or within 0.3 eV of it, so in a larger cell the band may take its electrons.", "At the end, in r²SCAN and HSE06, the highest filled level lies over the conduction edge or within 0.3 eV of it, so in a larger cell the band may take its electrons."]}, {"hop": "H moves among the metals", "saddles_on_the_way": 1, "H_moves_Å": [3.23], "film's_change": {"furthest_move": "O by 1.00 Å", "move_over_0.5_Å": "4 O and 2 Zn", "bonds_broken": "1 Ga–O and 2 Zn–O", "bonds_made": "1 In–O and 5 Zn–O"}, "saddle": {"its_unstable_mode_moves_most": "H", "hydrogen": [{"nearest_O_Å": 2.338, "its_metals": "Zn at 1.86 Å (4 O), Zn at 1.94 Å (4 O)", "Bader_charge_e": -0.46}], "atoms_within_3.5_Å_of_the_moving_H_xyz": "H 0.00 0.00 0.00; Zn -0.85 -0.79 -1.45; Zn 0.91 0.85 1.49; Ga 0.34 -1.79 1.24; O -0.90 1.79 1.21; Zn 1.92 -0.87 -1.18; O 0.26 -2.32 -0.62; O 2.20 -0.68 0.75; O -0.08 -0.52 2.59; O 0.69 -0.22 -2.55; Zn -1.67 2.05 -0.55; O -2.44 0.37 -1.18; O -1.42 -2.70 1.42; Zn 0.30 1.59 -3.00; O -0.27 2.96 -1.68; In -1.94 0.65 2.77", "imaginary_wavenumber_cm⁻¹": 163}, "end": {"hydrogen_is": "H on metal", "hydrogen": [{"nearest_O_Å": 2.379, "its_metals": "Ga at 1.71 Å (4 O), Zn at 1.78 Å (4 O)", "Bader_charge_e": -0.46}]}, "end_over_the_start_eV": {"r²SCAN": 1.18, "HSE06": 1.32, "DD-PBE0": 1.33, "HISS": 1.61}, "barrier_eV": {"r²SCAN": 1.35, "HSE06": 1.45, "DD-PBE0": 1.46, "HISS": 1.72, "HSE06, relaxed": 1.45}, "barrier's_range_across_methods": {"eV": 0.37, "percent_of_their_mean": 25}, "zero-point_change_eV": -0.12, "rates": {"100 °C": {"prefactor_THz": 1300.0, "log10_of_the_rate_per_second": {"r²SCAN": -3.2, "HSE06": -4.5, "DD-PBE0": -4.6, "HISS": -8.1, "HSE06, relaxed": -4.5}, "range_in_decades": 5.0, "H's_rate_over_D's": 1.4}, "250 °C": {"prefactor_THz": 780.0, "log10_of_the_rate_per_second": {"r²SCAN": 1.9, "HSE06": 0.9, "DD-PBE0": 0.8, "HISS": -1.7, "HSE06, relaxed": 0.9}, "range_in_decades": 3.6, "H's_rate_over_D's": 1.3}, "400 °C": {"prefactor_THz": 620.0, "log10_of_the_rate_per_second": {"r²SCAN": 4.7, "HSE06": 3.9, "DD-PBE0": 3.8, "HISS": 1.9, "HSE06, relaxed": 3.9}, "range_in_decades": 2.8, "H's_rate_over_D's": 1.2}}, "notes": ["At the end, relaxing in HSE06 led to another structure, with a move of 0.5 Å, so that has no value."]}]}], "note_on_the_runs": "A run of rough relaxations has up to four, with the time of all and the steps of the longest.", "run_times": ["rough r²SCAN relaxations of a search, in our DFT code, 23 runs (163 atoms): 70 to 392 s each on 8 vCPUs (AMD EPYC, Intel Xeon).", "rough r²SCAN bands, with their saddles and descents, in our DFT code, 42 runs (163 atoms): 101 to 1,704 s each on 8 vCPUs (AMD EPYC, Intel Xeon).", "r²SCAN saddle search and single point, in our DFT code, 6 runs (163 atoms): 168 to 281 s each on 8 vCPUs (AMD EPYC, Intel Xeon).", "single points in HSE06, DD-PBE0, HISS, with the search for lower states, in our DFT code, 10 runs (163 atoms): 37 to 93 s each on one H200.", "HSE06 saddle search and single point, in our DFT code, 5 runs (163 atoms): 26 to 32 s each on one H200.", "r²SCAN relaxation and single point, in our DFT code, 5 runs (163 atoms): 158 to 192 s each on 8 vCPUs (AMD EPYC).", "HSE06 relaxation and single point, in our DFT code, 5 runs (163 atoms): 20 to 21 s each on one H200.", "the whole cell's rough r²SCAN force constants, by finite differences, in our DFT code, 7 runs (163 atoms): 145 to 170 s each on one H200."]}